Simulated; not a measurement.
{"formula": "BaBi3", "space_group": "Cmcm", "property": "orbital make-up of the electronic states", "method": {"name": "r²SCAN+rVV10, with Löwdin's projections of the states", "program": "our DFT code", "known_error": "In our tests on 61 crystals, our DFT code and VASP agreed within 0.05 eV on a centre and 1 point on a share nine times in ten, but another choice of orbitals often changes a share by 10 to 60% of itself, and typically moves a centre by 0.1 eV, or by 0.3 for an early metal's d and 0.7 for a metal's p."}, "notes": ["Our DFT code projects the states on free atoms' orbitals, made orthogonal by Löwdin's method, and our own script averages over energy, so counts and shares are approximate.", "A shell's centre is the mean energy of the middle 80% of its filled states, over all its element's atoms, and its marks are the means around their 10% and 90% points. Its count includes its share of the bonds, so a formally empty shell has one too.", "Energies are from the Fermi level, and states are counted down to −17 eV. A shell may have gaps between its marks, so its centre is a mean and needn't be a level. Weight in a distant band can pull a mark far out, and the centre too.", "Densities of states are of both spins, and are converged to about 5%, except beside narrow peaks and in dips. Those at the Fermi level are averaged over about 0.1 eV, so beside a steep edge they take in its tail.", "The rest of the states lies in shells that aren't named, such as most elements' outer s, or in no orbital, as between the atoms. Most metals' empty p shells aren't projected on, so their neighbours' counts and shares take in part of that weight.", "The empty d shell of Ba is projected on for the shares, and not for the counts.", "The d shell of Ba is wide enough to take in part of the neighbours' states, so its weight at the Fermi level can be too high.", "These states are calculated without spin–orbit coupling, which would split Ba 5p and Bi 6p."], "caution": "The crystal's structure or ground state is in some doubt; see the notes after the results.", "values": {"filled_shells": {"Ba 5p": {"electrons_per_atom": 6.0, "centre_eV": -14.14, "lower_mark_eV": -14.4, "upper_mark_eV": -13.4}, "Bi 6s": {"electrons_per_atom": 1.9, "centre_eV": -10.91, "lower_mark_eV": -12.5, "upper_mark_eV": -7.9}, "Bi 6p": {"electrons_per_atom": 3.5, "centre_eV": -2.52, "lower_mark_eV": -5.8, "upper_mark_eV": -0.8}}, "states_at_the_fermi_level_per_eV_per_atom": 0.53, "mean_states_per_eV_per_atom_in_ranges_from_the_fermi_level": {"−1.5 to 0 eV": 0.4, "−0.3 to 0 eV": 0.43, "0 to 0.3 eV": 0.58, "0 to 1.5 eV": 0.63}, "shares_at_the_fermi_level_percent": {"Bi 6p": 73, "Ba 5d": 17, "Bi 6s": 5, "the rest": 5}, "states_at_the_fermi_level_per_eV_per_atom_of_its_element": {"Ba 5d": 0.36, "Bi 6s": 0.038, "Bi 6p": 0.52}}, "structure": {"cell": {"a": 4.976, "b": 24.383, "c": 4.742}, "sites": [["Ba", "4c", 0, 0.0788, 0.25], ["Bi", "4c", 0, 0.4576, 0.25], ["Bi", "4c", 0, 0.6878, 0.25], ["Bi", "4c", 0, 0.8103, 0.25]], "relaxed_in": "r²SCAN+rVV10", "starting_structure": "a calculated one from the Alexandria database"}, "ground_state": {"method": "r²SCAN+rVV10", "program": "our DFT code", "energy_above_hull_meV_per_atom": 78, "magnetic_order": "none"}, "notes_on_the_results": {"notes": ["Within 1.5 eV of the Fermi level the density of states, per eV and atom and averaged over about 0.1 eV, is highest (0.77) at +1.40 eV. Within 1.5 eV of the Fermi level it is lowest (0.26) at −0.70 eV.", "The remaining notes are on the crystal's structure and ground state.", "Another structure of this formula, one built by analogy with a form of BaSb₃, in space group C2/m, lies 58 meV per atom below the crystal.", "Another structure of this formula, one from the Materials Project in space group Pm-3m, lies 30 meV per atom below the crystal."]}, "run_times": {"this_property": ["Our DFT code, r²SCAN+rVV10 single point with density of states, 2 runs (8 atoms, 392 k-points, 14×14×14 k-mesh for the density of states): 72 s to 1.9 min each on 16 vCPUs (Intel Xeon).", "Of these, the runs added for the analysis of the shells (methods run: r²SCAN+rVV10) used 19 vCPU-minutes.", "Of these, the runs added for the analysis of the Fermi level (methods run: r²SCAN+rVV10) used 31 vCPU-minutes.", "A calculation may also rest on runs that weren't added for it."]}}